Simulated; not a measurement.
{"formula": "AgIn2SbTe2", "space_group": "I-4m2", "property": "orbital make-up of the electronic states", "method": {"name": "r²SCAN+rVV10, with Löwdin's projections of the states", "program": "our DFT code", "known_error": "In our tests on 61 crystals, our DFT code and VASP agreed within 0.05 eV on a centre and 1 point on a share nine times in ten, but another choice of orbitals often changes a share by 10 to 60% of itself, and typically moves a centre by 0.1 eV, or by 0.3 for an early metal's d and 0.7 for a metal's p."}, "notes": ["Our DFT code projects the states on free atoms' orbitals, made orthogonal by Löwdin's method, and our own script averages over energy, so counts and shares are approximate.", "A shell's centre is the mean energy of the middle 80% of its filled states, over all its element's atoms, and its marks are the means around their 10% and 90% points. Its count includes its share of the bonds, so a formally empty shell has one too.", "Energies are from the valence-band top, and states are counted down to −12 eV, or −17 for In 5s, In 5p, Sb 5s, Sb 5p, Te 5s and Te 5p. A shell may have gaps between its marks, so its centre is a mean and needn't be a level. Weight in a distant band can pull a mark far out, and the centre too.", "The shares of the highest filled and the lowest empty state are means over any states that are degenerate with them. Those within 0.3 eV can differ, since a flatter band nearby can outweigh that state.", "The rest of the states lies in shells that aren't named, such as most elements' outer s, or in no orbital, as between the atoms. Most metals' empty p shells aren't projected on, so their neighbours' counts and shares take in part of that weight.", "These states are calculated without spin–orbit coupling, which would split In 5p, Sb 5p and Te 5p, and could mix or swap the make-up of the band edges.", "The remaining notes are on the crystal's structure and ground state.", "r²SCAN+rVV10 puts Cu's and Ag's filled d levels too high, so such a compound's gap is typically 0.6 to 1.1 eV too narrow, and can close.", "With spin–orbit coupling a gap in r²SCAN+rVV10 is usually too narrow, so it needn't be nearer the real one than the gap without."], "caution": "Some of these results are doubtful; see the notes after them.", "structure": {"cell": {"a": 4.563, "c": 19.538}, "sites": [["Ag", "2a", 0, 0, 0], ["In", "4e", 0, 0, 0.3338], ["Sb", "2c", 0, 0.5, 0.25], ["Te", "4f", 0, 0.5, 0.5804]], "relaxed_in": "r²SCAN+rVV10", "starting_structure": "a calculated one, made by putting other elements into a structure from the Materials Project or the Crystallography Open Database and relaxing it with the learned potential PET-OMat"}, "values": {"filled_shells": {"Ag 4d": {"electrons_per_atom": 9.9, "centre_eV": -3.93, "lower_mark_eV": -4.5, "upper_mark_eV": -2.2}, "In 5s": {"electrons_per_atom": 1.1, "centre_eV": -6.14, "lower_mark_eV": -10.7, "upper_mark_eV": -3.5}, "In 5p": {"electrons_per_atom": 1.8, "centre_eV": null, "lower_mark_eV": null, "upper_mark_eV": -1.5}, "Sb 5s": {"electrons_per_atom": 1.5, "centre_eV": -9.5, "lower_mark_eV": -10.4, "upper_mark_eV": -5.8}, "Sb 5p": {"electrons_per_atom": 3.5, "centre_eV": -2.72, "lower_mark_eV": -5.9, "upper_mark_eV": -1.0}, "Te 5s": {"electrons_per_atom": 1.7, "centre_eV": -11.33, "lower_mark_eV": -11.7, "upper_mark_eV": -8.1}, "Te 5p": {"electrons_per_atom": 4.5, "centre_eV": -2.71, "lower_mark_eV": -5.1, "upper_mark_eV": -0.8}}, "shares_within_0.3_eV_of_the_valence_band_top_percent": {"Te 5p": 60, "Sb 5p": 21, "Ag 4d": 13, "In 5p": 3, "the rest": 3}, "shares_within_0.3_eV_of_the_conduction_band_bottom_percent": {"In 5s": 37, "Te 5p": 24, "Te 5s": 13, "In 5p": 5, "Sb 5s": 5, "Sb 5p": 4, "Ag 4d": 2, "the rest": 9}, "shares_of_the_highest_filled_state_percent": {"Te 5p": 60, "Sb 5p": 25, "Ag 4d": 13, "In 5p": 1, "the rest": 2}, "shares_of_the_lowest_empty_state_percent": {"In 5s": 45, "Te 5s": 17, "Te 5p": 14, "Sb 5s": 7, "In 5p": 4, "Ag 4d": 1, "the rest": 12}}, "ground_state": {"method": "r²SCAN+rVV10", "program": "our DFT code", "energy_above_hull_meV_per_atom": 17, "magnetic_order": "none"}, "notes_on_the_results": {"notes": ["Part of In 5p lies far down, among the s bands, which pull its lower mark down to −10.7 eV, and can pull its centre too, which comes out at −4.12 eV, so neither is given as a value.", "At the conduction-band bottom the band is so light that few k-points lie near it, so the shares within 0.3 eV of it may be off by 10 points."]}, "run_times": {"this_property": ["Our DFT code, r²SCAN+rVV10 single point with density of states (6 atoms, 7×7×7 k-mesh, 13×13×13 k-mesh for the density of states): 68 s on 16 vCPUs (Intel Xeon)."]}}